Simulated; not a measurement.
{"series": "Core levels after adsorption of NO on the metals, nitrides and oxides that meet in selective deposition", "what_changes": "the surface", "about": "These values are gathered from the members' own records, and the series may have further members that aren't given here. A pair of members is compared in the methods that have both. The methods disagree on it if two put it in opposite orders, each by more than any stated margin, and it's otherwise too close to tell if one is within that margin. Signs are counted likewise. A percentage is null where the mean size is within the margin. Agreement between methods doesn't show that they're right.", "quantities": [{"quantity": "N 1s binding energy from the Fermi level, in eV", "methods_and_checks": ["Plane-wave PAW DFT in VASP 6.6.1, as the difference of total energies with and without a core hole, corrected on a surface for the hole's periodic images. Each functional takes the same structure, which r²SCAN+rVV10 in our DFT code relaxed, mostly from a learned potential's proposal. Each element's binding energies are tied to one measured line, so the functionals' agreement on their size shows little, and it's their changes between members that test them. The runs have a frozen core, and on our test molecules r²SCAN's 2p shifts of Al, Si, P and S were on average 6 to 7% larger than all-electron PySCF's, by up to 0.6 eV, and some metals' were off by as large a share or more. A small shift whose initial- and final-state parts nearly cancel can be off by a larger one. A member with unlike atoms of an element gives the sort that its note names. Unless the quantity names an element, that atom can be of another element from one member to the next, as the one that binds comes first. Outside metals each face has its own zero, its vacuum level, so a change of binding energy between faces includes that of their potentials, and spectra wouldn't show it as it stands. Members can differ in their site and coverage, and their own records have the known errors."], "members": [{"member": "bare Cu(111)", "note": "1s of N in NO, bonded to O, and to 3 Cu of the surface", "r²SCAN": 399.27, "RPBE": 399.27, "PBEsol": 399.55}, {"member": "bare Ru(0001)", "note": "1s of N in NO, bonded to O, and to 3 Ru of the surface", "r²SCAN": 399.78, "RPBE": 399.81, "PBEsol": 400.03}, {"member": "Ru(0001), with a quarter layer of O in hcp hollows (2×2)", "note": "1s of N in NO, bonded to O, and to Ru of the surface", "r²SCAN": 400.32, "RPBE": 400.19, "PBEsol": 400.4}, {"member": "bare Mo(110)", "note": "1s of N in NO, bonded to O, and to 3 Mo of the surface", "r²SCAN": 398.04, "RPBE": 398.12, "PBEsol": 398.34}, {"member": "Mo(110), with half a layer of O in threefold hollows (2×1)", "note": "1s of N in NO, bonded to O, and to 3 Mo of the surface", "r²SCAN": 398.2, "RPBE": 398.3, "PBEsol": 398.52}, {"member": "bare W(110)", "note": "1s of N in NO, bonded to O, and to 3 W of the surface; its sort is unchecked against measurements", "r²SCAN": 398.22, "RPBE": 398.3, "PBEsol": 398.52}, {"member": "bare TiN(100)", "note": "1s of N in NO, bonded to O, and to Ti of the surface; its sort is unchecked against measurements", "r²SCAN": 397.04, "RPBE": 397.09, "PBEsol": 397.3}, {"member": "TiN(111), with a full layer of O in the places of the next N, and H on one O in three", "note": "1s of N in NO, bonded to O, and to 3 Ti of the surface; its sort is unchecked against measurements", "r²SCAN": 397.6, "RPBE": 397.55, "PBEsol": 397.77}], "agreement": {"margin": 0.1, "all methods": {"on_each_member's_sign": {"agree": 8, "disagree": 0}, "on_each_pair's_order": {"agree": 27, "disagree": 0, "too_close_to_tell": 1}}, "RPBE against r²SCAN": {"on_each_member's_sign": {"agree": 8, "disagree": 0}, "on_each_pair's_order": {"agree": 27, "disagree": 0, "too_close_to_tell": 1}, "mean_difference": 0.02, "mean_absolute_difference_as_percent_of_the_mean_size": 0.0, "mean_absolute_difference_in_changes_between_members_as_percent_of_their_mean_size": 6.7}, "PBEsol against r²SCAN": {"on_each_member's_sign": {"agree": 8, "disagree": 0}, "on_each_pair's_order": {"agree": 27, "disagree": 0, "too_close_to_tell": 1}, "mean_difference": 0.245, "mean_absolute_difference_as_percent_of_the_mean_size": 0.1, "mean_absolute_difference_in_changes_between_members_as_percent_of_their_mean_size": 6.7}}}, {"quantity": "O 1s binding energy from the Fermi level, in eV", "methods_and_checks": ["Plane-wave PAW DFT in VASP 6.6.1, as the difference of total energies with and without a core hole, corrected on a surface for the hole's periodic images. Each functional takes the same structure, which r²SCAN+rVV10 in our DFT code relaxed, mostly from a learned potential's proposal. Each element's binding energies are tied to one measured line, so the functionals' agreement on their size shows little, and it's their changes between members that test them. The runs have a frozen core, and on our test molecules r²SCAN's 2p shifts of Al, Si, P and S were on average 6 to 7% larger than all-electron PySCF's, by up to 0.6 eV, and some metals' were off by as large a share or more. A small shift whose initial- and final-state parts nearly cancel can be off by a larger one. A member with unlike atoms of an element gives the sort that its note names. Unless the quantity names an element, that atom can be of another element from one member to the next, as the one that binds comes first. Outside metals each face has its own zero, its vacuum level, so a change of binding energy between faces includes that of their potentials, and spectra wouldn't show it as it stands. Members can differ in their site and coverage, and their own records have the known errors."], "members": [{"member": "bare Cu(111)", "note": "1s of O in NO, bonded to N", "r²SCAN": 530.51, "RPBE": 530.61, "PBEsol": 530.74}, {"member": "bare Ru(0001)", "note": "1s of O in NO, bonded to N", "r²SCAN": 530.2, "RPBE": 530.28, "PBEsol": 530.38}, {"member": "Ru(0001), with a quarter layer of O in hcp hollows (2×2)", "note": "1s of O in NO, bonded to N", "r²SCAN": 532.2, "RPBE": 532.22, "PBEsol": 532.32}, {"member": "bare Mo(110)", "note": "1s of O in NO, bonded to N, and to 2 Mo of the surface", "r²SCAN": 531.33, "RPBE": 531.38, "PBEsol": 531.57}, {"member": "Mo(110), with half a layer of O in threefold hollows (2×1)", "note": "1s of O in NO, bonded to N, and to Mo of the surface", "r²SCAN": 530.93, "RPBE": 530.99, "PBEsol": 531.15}, {"member": "bare W(110)", "note": "1s of O in NO, bonded to N, and to W of the surface; its sort is unchecked against measurements", "r²SCAN": 530.76, "RPBE": 530.83, "PBEsol": 530.99}, {"member": "bare TiN(100)", "note": "1s of O in NO, bonded to N, and to Ti of the surface; its sort is unchecked against measurements", "r²SCAN": 531.29, "RPBE": 531.3, "PBEsol": 531.46}, {"member": "TiN(111), with a full layer of O in the places of the next N, and H on one O in three", "note": "1s of O in NO, bonded to N, and to Ti of the surface; its sort is unchecked against measurements", "r²SCAN": 530.91, "RPBE": 530.87, "PBEsol": 531.0}], "agreement": {"margin": 0.1, "all methods": {"on_each_member's_sign": {"agree": 8, "disagree": 0}, "on_each_pair's_order": {"agree": 25, "disagree": 0, "too_close_to_tell": 3}}, "RPBE against r²SCAN": {"on_each_member's_sign": {"agree": 8, "disagree": 0}, "on_each_pair's_order": {"agree": 25, "disagree": 0, "too_close_to_tell": 3}, "mean_difference": 0.0438, "mean_absolute_difference_as_percent_of_the_mean_size": 0.0, "mean_absolute_difference_in_changes_between_members_as_percent_of_their_mean_size": 7.6}, "PBEsol against r²SCAN": {"on_each_member's_sign": {"agree": 8, "disagree": 0}, "on_each_pair's_order": {"agree": 25, "disagree": 0, "too_close_to_tell": 3}, "mean_difference": 0.185, "mean_absolute_difference_as_percent_of_the_mean_size": 0.0, "mean_absolute_difference_in_changes_between_members_as_percent_of_their_mean_size": 9.2}}}, {"quantity": "shift from the substrate's own line, of a surface atom that the species has changed, in eV", "methods_and_checks": ["Plane-wave PAW DFT in VASP 6.6.1, as the difference of total energies with and without a core hole, corrected on a surface for the hole's periodic images. Each functional takes the same structure, which r²SCAN+rVV10 in our DFT code relaxed, mostly from a learned potential's proposal. Each element's binding energies are tied to one measured line, so the functionals' agreement on their size shows little, and it's their changes between members that test them. The runs have a frozen core, and on our test molecules r²SCAN's 2p shifts of Al, Si, P and S were on average 6 to 7% larger than all-electron PySCF's, by up to 0.6 eV, and some metals' were off by as large a share or more. A small shift whose initial- and final-state parts nearly cancel can be off by a larger one. A member with unlike atoms of an element gives the sort that its note names. Unless the quantity names an element, that atom can be of another element from one member to the next, as the one that binds comes first. Outside metals each face has its own zero, its vacuum level, so a change of binding energy between faces includes that of their potentials, and spectra wouldn't show it as it stands. Members can differ in their site and coverage, and their own records have the known errors."], "members": [{"member": "bare Cu(111)", "note": "2p3/2 of surface Cu bonded to 9 Cu, and to N of the species", "r²SCAN": -0.01, "RPBE": -0.01, "PBEsol": 0.0}, {"member": "bare Ru(0001)", "note": "3d5/2 of surface Ru bonded to 9 Ru, and to N of the species", "r²SCAN": -0.27, "RPBE": -0.27, "PBEsol": -0.25}, {"member": "Ru(0001), with a quarter layer of O in hcp hollows (2×2)", "note": "3d5/2 of surface Ru bonded to 9 Ru, and to N of the species", "r²SCAN": 0.39, "RPBE": 0.36, "PBEsol": 0.34}, {"member": "bare Mo(110)", "note": "3d5/2 of surface Mo bonded to 10 Mo, and to N of the species", "r²SCAN": -0.12, "RPBE": -0.15, "PBEsol": -0.15}, {"member": "Mo(110), with half a layer of O in threefold hollows (2×1)", "note": "3d5/2 of surface Mo bonded to O and 10 Mo, and to N of the species", "r²SCAN": 0.17, "RPBE": 0.13, "PBEsol": 0.12}, {"member": "bare W(110)", "note": "4f7/2 of surface W bonded to 10 W, and to O and N of the species; its sort is unchecked against measurements", "r²SCAN": 0.28, "RPBE": 0.25, "PBEsol": 0.25}, {"member": "bare TiN(100)", "note": "2p3/2 of surface Ti bonded to 5 N, and to N of the species; its sort is unchecked against measurements", "r²SCAN": -0.09, "RPBE": -0.15, "PBEsol": -0.17}, {"member": "TiN(111), with a full layer of O in the places of the next N, and H on one O in three", "note": "2p3/2 of surface Ti bonded to 3 O, and to O and N of the species; its sort is unchecked against measurements", "r²SCAN": 1.34, "RPBE": 1.17, "PBEsol": 1.11}], "agreement": {"margin": 0.1, "all methods": {"on_each_member's_sign": {"agree": 6, "disagree": 0, "too_close_to_tell": 2}, "on_each_pair's_order": {"agree": 23, "disagree": 0, "too_close_to_tell": 5}}, "RPBE against r²SCAN": {"on_each_member's_sign": {"agree": 6, "disagree": 0, "too_close_to_tell": 2}, "on_each_pair's_order": {"agree": 26, "disagree": 0, "too_close_to_tell": 2}, "mean_difference": -0.045, "mean_absolute_difference_as_percent_of_the_mean_size": 13.5, "mean_absolute_difference_in_changes_between_members_as_percent_of_their_mean_size": 10.1}, "PBEsol against r²SCAN": {"on_each_member's_sign": {"agree": 6, "disagree": 0, "too_close_to_tell": 2}, "on_each_pair's_order": {"agree": 23, "disagree": 0, "too_close_to_tell": 5}, "mean_difference": -0.055, "mean_absolute_difference_as_percent_of_the_mean_size": 18.7, "mean_absolute_difference_in_changes_between_members_as_percent_of_their_mean_size": 15.1}}}]}